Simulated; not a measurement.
{"formula": "BaMgB2O5", "space_group": "P2_1/c", "property": "spin–orbit splittings at the band edges", "method": {"name": "r²SCAN with spin–orbit coupling", "program": "dft", "known_error": "In our tests on 11 semiconductors with no atom heavier than tellurium, r²SCAN's split-off energies were typically 5% under the measured ones (in Carrier and Wei, arXiv:cond-mat/0403409), while its gaps are usually too narrow, and its spin splittings have had only one test against measurement (Sakano et al., arXiv:1205.3005)."}, "notes": ["The bands, and so the gap, were made self-consistent with spin–orbit coupling, with no atom moved.", "The crystal has an inversion, which with time reversal keeps every level twofold, so no band's spins are split.", "Coordinates of k are in the reciprocal axes of the conventional cell.", "The remaining notes are on the crystal's structure and ground state.", "The gap in r²SCAN is typically 20 to 30% too narrow, by our tests."], "structure": {"cell": {"a": 6.956, "b": 5.404, "c": 12.137, "beta": 103.75}, "sites": [["Ba", "4e", 0.1749, 0.1073, 0.1834], ["Mg", "4e", 0.3535, 0.5916, 0.3963], ["B", "4e", 0.2087, 0.0914, 0.4393], ["B", "4e", 0.369, 0.6386, 0.1202], ["O", "4e", 0.1528, 0.1811, 0.8947], ["O", "4e", 0.1655, 0.6203, 0.8785], ["O", "4e", 0.3192, 0.08, 0.5535], ["O", "4e", 0.3624, 0.6214, 0.2301], ["O", "4e", 0.4146, 0.6513, 0.5697]], "relaxed_in": "r²SCAN", "starting_structure": "a guess, made by putting other elements into another crystal's structure, and relaxing or resizing it with learned potentials"}, "values": {"r²SCAN_gap_without_the_coupling_eV": 5.35, "r²SCAN_gap_with_the_coupling_eV": 5.35, "valence_top_at": "near k = (0.25, 0, −0.21)", "conduction_bottom_at": "Γ", "valence_spin_splitting_meV": 0, "valence_spin_splitting_coefficient_α_eV_Å": 0, "conduction_spin_splitting_meV": 0, "conduction_spin_splitting_coefficient_α_eV_Å": 0}, "ground_state": {"method": "r²SCAN", "program": "dft", "energy_above_hull_meV_per_atom": 0, "magnetic_order": "none"}, "notes_on_the_results": {"notes": ["Without the coupling, neither edge is a threefold level that lies clear of the other bands, so no split-off energy is given."]}, "run_times": {"this_property": ["r²SCAN+SOC single point with band energies (36 atoms, 24 k-points, with a search for the band edges over many further k-points): 34 s on 16 vCPUs (AMD EPYC)."]}}